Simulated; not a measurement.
{"formula": "Rb3NaS2", "space_group": "Ibam", "property": "refractive index and optical absorption", "method": {"name": "r²SCAN+rVV10 by independent particles, moved to HSE06's gap, without excitons, local fields, phonons or spin–orbit coupling", "program": "dft", "known_error": "In our tests on 54 crystals with direct gaps over 1.2 eV, it missed the refractive index measured below the gap by 3% on average, while Abbe numbers were about a quarter too high, and absorption near the edge was often only half the measured."}, "notes": ["The onsets share the error of HSE06's gap. In our tests on 150 semiconductors to which it gave 1 to 4 eV, HSE06 missed the measured gap by 0.3 eV on average, and was up to about 1 eV too narrow in ionic ones.", "The remaining notes are on the crystal's structure and ground state.", "The gap in r²SCAN+rVV10 is typically 20 to 30% too narrow, by our tests."], "values": {"refractive_index_at_long_wavelengths": 1.84, "electronic_permittivity": 3.37, "refractive_index_at_589_nm": 1.91, "refractive_index_at_589_nm_by_polarisation": {"along a": 1.93, "along b": 1.92, "along c": 1.89}, "birefringence_at_long_wavelengths": 0.028, "birefringence_at_589_nm": 0.039, "abbe_number": 14, "onset_of_direct_absorption_at_1_per_μm_eV": 3.27, "onset_above_band_gap_eV": 0.18, "onset_of_direct_absorption_at_10_per_μm_eV": 4.04, "direct_absorption_at_589_nm_per_μm": 0, "efficiency_of_an_ideal_solar_cell_0.5_μm_thick_by_direct_absorption_percent": 2.3}, "structure": {"cell": {"a": 7.541, "b": 15.125, "c": 6.767}, "sites": [["Rb", "4a", 0, 0, 0.25], ["Rb", "8j", 0.2043, 0.32, 0], ["Na", "4b", 0.5, 0, 0.25], ["S", "8j", 0.21, 0.6091, 0]], "relaxed_in": "r²SCAN+rVV10", "starting_structure": "a calculated one from the Alexandria database"}, "ground_state": {"method": "r²SCAN+rVV10", "program": "dft", "energy_above_hull_meV_per_atom": 41, "magnetic_order": "none"}, "notes_on_the_results": {"notes": ["Every transition is moved up by 0.56 eV, which makes the least direct gap 3.09 eV, as in HSE06. That is also its band gap.", "The transition across r²SCAN+rVV10's least direct gap, at Γ, is forbidden or nearly so: its Kane energy 2|p|²/m is under 0.01 eV. The first transition at that point whose mean Kane energy is 1 eV or more lies 0.17 eV higher.", "Some polarisation reaches 1 per μm at 3.25 eV, and at 3.34 eV all of them do, a spread of 0.09 eV. By axis, it is first reached at 3.26 eV along a, 3.34 eV along b and 3.25 eV along c.", "Up to 10 eV, the mean ε₂, smoothed by 0.1 eV, has peaks of 4.0 at 5.2 eV, 5.2 at 6.1 eV and 4.1 at 7.1 eV.", "Sunlight (AM1.5G) offers 1.4 mA/cm² above the band gap of 3.09 eV, of which a film 500 nm thick on a mirror, with no reflection at its front, absorbs 0.9. With only the radiative loss of a perfect absorber with that gap, a film's efficiency would be 2.3%."]}, "run_times": {"this_property": ["HSE06 single point with band energies (12 atoms, 32 k-points, bands at 4 k-points): 16 s on 16 vCPUs (AMD EPYC).", "r²SCAN+rVV10 single point with independent-particle optics (12 atoms, 48 k-points, 115 bands, k·p interpolation between the k-points): 63 s on 4 vCPUs (Intel Xeon).", "r²SCAN+rVV10 single point with independent-particle optics (12 atoms, 48 k-points, 1 k-point for the optics, 28 empty bands): 55 s on 4 vCPUs (Intel Xeon).", "Together these used 12 vCPU-minutes."]}}